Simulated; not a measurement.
{"material": "amorphous SiO₂/largely crystalline HfO₂ with an oxide layer of 75% B and 25% Sn", "family": "dipole layers between amorphous silica and largely crystalline hafnia", "design": {"dopant": "Sn", "codopant": "B", "share": 75}, "added_cations_1e14_per_cm2": {"B": 5.44, "Sn": 1.81}, "method": "Learned potentials made this structure. NEP89 quenched the two films, and PET-MAD relaxed them, and then, with every mass set to 25 u, melted the middle of the stack at 5000 K, held it at 3200 K for 4.5 ps, cooled it to 1400 K in 9 ps and then to 100 K, and relaxed it. r²SCAN at 500 eV (PAW, Γ point, dipole correction) then relaxed it for up to 12 steps, towards 0.12 eV/Å. Atoms tagged 0 stayed where the potentials put them, and those tagged 2 moved as one body. The undoped stacks' and crystalline oxides' values were calculated beforehand in the DFT code, with the same PAW files. A threshold shift is the vacuum step of a blank, which is the same stack with a layer of HfO₂, less this stack's.", "check_against_measurements": "This method missed its check: for six elements, differences between mean shifts were 0.32 V off, where 0.25 was allowed and predicting no change gives 0.44. That supports a large change's direction, and not its size. The other quantities are unchecked. No measured shift was compared for B. No measured shift was compared for Sn.", "limits": "There is no silicon channel, gate metal or fixed charge, and the layer was put at the interface by hand. The potentials have no explicit long-range electrostatics. PET-MAD's energies favour large dipoles more than r²SCAN's do, so it probably exaggerates differences between layers. The slab's free faces can set its gap. The melt's height is fixed by an assumed volume for each oxide, which the added thickness mostly repeats.", "note": "This is one small glass. Its step scatters from glass to glass by 0.6 to 1.2 V, depending on the layer, so only the mean of many is a prediction. A state's shares are as the DFT code divides it among the atoms, and another division would give other shares.", "zero_of_the_shifts": "The blank only adds HfO₂ to HfO₂, which should shift nothing, yet its vacuum step lies 0.26 ± 0.05 V from that of the stack with no layer, for an unknown cause. So the zero of these shifts is unsure by about that much, and those from the blank were mostly more negative than the measured ones. This layer's mean shift is negative from the blank and positive from the stack with no layer, so the calculation doesn't show which way it moves a threshold.", "threshold_shift_of_all_cells_V": {"mean": -0.013, "standard_error": 0.08, "cells": 111, "mean_from_the_stack_with_no_layer": 0.24}, "r2SCAN": {"vacuum_step_hafnia_less_silica_eV": -0.981, "slab_gap_eV": 3.303, "highest_filled_state_shares": {"O": 0.96, "Si": 0.0, "Hf": 0.04, "B": 0.0, "Sn": 0.0}, "lowest_empty_state_shares": {"O": 0.52, "Si": 0.0, "Hf": 0.21, "B": 0.02, "Sn": 0.25}, "threshold_shift_V": 0.434, "largest_force_left_eV_per_angstrom": 0.05, "dopants": {"B": {"effective_coordination_number": 2.99, "oxygen_bond_angstrom": 1.368, "share_of_its_oxygens_on_Si": 0.53, "share_of_its_oxygens_on_Hf": 0.29}, "Sn": {"effective_coordination_number": 4.6, "oxygen_bond_angstrom": 2.017, "share_of_its_oxygens_on_Si": 0.0, "share_of_its_oxygens_on_Hf": 0.78}}, "Si_O_Si_bridges": 43, "oxygens_on_one_Si": 10, "O_O_bonds": 0}, "structure_from_the_learned_potentials": {"cell_angstrom": [10.5, 10.5, 29.0], "elements": "O O Si Si O O O O O Si O O O Si Si Si O O Si O Si O O Si O Si O Si O O O O O O O Si Si O Si O Si Si Si O O O Si Si O Si O O O O Si O O Si O O O O O O Si O O O O O Si O Hf O O O O Hf Hf Hf O O O O O Hf O Hf O Hf O O O O Hf Hf O O Hf O O O Hf Hf Hf O O O O Hf O O Hf O O Hf Hf O O O O O O O O Hf O Hf O O O O Hf O O O Hf Hf O Hf O O Hf O B B O O O O Sn O O O B O O B O B Sn O O O B", "tags": "010111000101001111101011001110110110000000100001010000011011101101010011221212221111212121112222121211121222112221121122122111121112122122211212111111111111111111111", "positions_angstrom": [[4.548, 9.423, 6.324], [9.72, 3.876, 9.29], [1.286, 8.733, 8.933], [10.302, 3.886, 10.779], [5.191, 5.423, 13.246], [3.191, 0.686, 10.144], [8.358, 1.677, 8.494], [8.595, 7.397, 7.788], [8.01, 4.345, 7.599], [4.406, 6.416, 10.326], [7.079, 8.586, 5.834], [9.445, 2.702, 11.52], [4.397, 6.359, 8.711], [4.321, 5.8, 7.214], [6.261, 10.153, 12.77], [1.585, 0.831, 9.874], [9.039, 8.976, 9.965], [7.733, 5.86, 12.628], [9.015, 6.334, 11.747], [0.946, 1.65, 8.476], [9.341, 7.547, 9.199], [2.76, 8.645, 8.246], [5.854, 1.342, 9.706], [2.798, 4.032, 11.315], [8.089, 6.135, 5.608], [7.242, 4.876, 6.255], [9.489, 7.807, 12.266], [4.3, 1.808, 9.806], [7.281, 9.201, 11.94], [6.336, 0.711, 5.352], [4.186, 7.904, 10.939], [2.556, 3.898, 12.926], [6.229, 2.314, 7.392], [5.827, 5.776, 10.794], [3.196, 5.523, 10.888], [0.662, 1.818, 6.865], [0.393, 9.435, 6.258], [3.767, 2.085, 8.326], [6.037, 2.273, 5.794], [2.039, 2.406, 6.29], [8.977, 3.139, 8.063], [6.831, 1.205, 8.392], [10.228, 1.455, 12.18], [0.237, 0.528, 5.959], [6.647, 10.227, 7.771], [4.456, 2.57, 5.653], [3.451, 2.866, 6.909], [8.85, 9.166, 11.575], [1.895, 8.942, 5.816], [2.536, 4.965, 14.146], [9.952, 2.892, 6.78], [6.951, 3.549, 5.282], [3.434, 4.455, 7.191], [9.718, 8.455, 5.665], [8.378, 7.651, 6.2], [1.402, 3.739, 10.569], [3.874, 4.795, 15.079], [3.227, 8.516, 6.672], [9.486, 0.026, 12.168], [10.153, 5.193, 11.748], [6.856, 10.246, 16.665], [3.613, 6.975, 6.344], [6.6, 3.52, 12.031], [4.001, 3.043, 10.823], [6.135, 9.835, 6.274], [8.64, 6.461, 10.172], [0.512, 7.299, 9.11], [1.657, 8.05, 14.878], [0.296, 9.447, 7.871], [5.799, 5.492, 6.648], [6.356, 5.11, 12.162], [1.223, 9.753, 10.134], [1.541, 0.114, 22.188], [5.376, 8.868, 21.709], [9.255, 4.109, 19.618], [0.172, 0.117, 23.661], [9.868, 10.211, 16.16], [9.378, 1.863, 23.288], [1.54, 7.114, 22.187], [9.378, 8.862, 23.291], [6.806, 8.071, 15.658], [2.447, 10.186, 17.299], [6.434, 0.208, 20.065], [2.646, 7.012, 17.354], [5.421, 7.117, 23.667], [9.97, 8.611, 19.52], [8.232, 0.113, 23.716], [7.674, 5.42, 19.511], [2.653, 1.864, 21.904], [0.454, 5.298, 19.608], [3.953, 1.913, 18.972], [6.032, 2.714, 17.399], [0.173, 7.116, 23.661], [8.232, 3.614, 23.715], [4.125, 8.862, 23.292], [6.789, 7.114, 22.193], [9.646, 7.162, 15.873], [0.125, 5.369, 21.704], [2.224, 1.229, 18.6], [7.901, 1.864, 21.905], [0.559, 8.376, 17.852], [8.757, 2.103, 16.364], [0.943, 6.588, 16.392], [1.54, 3.614, 22.187], [6.248, 8.861, 19.425], [8.232, 7.113, 23.718], [5.421, 0.116, 23.665], [7.901, 5.365, 21.904], [0.433, 2.189, 18.067], [5.929, 2.085, 19.275], [7.903, 8.863, 21.905], [5.421, 3.616, 23.667], [4.125, 5.363, 23.293], [8.799, 4.492, 15.587], [7.428, 5.738, 17.646], [4.126, 1.862, 23.294], [7.118, 3.212, 15.895], [6.666, 7.056, 20.127], [0.126, 8.868, 21.704], [5.375, 5.368, 21.71], [4.507, 8.742, 18.653], [0.172, 3.615, 23.659], [2.98, 3.614, 23.715], [1.906, 10.34, 19.932], [1.276, 3.527, 20.1], [9.806, 2.162, 19.754], [6.595, 3.774, 20.084], [6.79, 0.113, 22.193], [8.145, 8.915, 18.6], [8.048, 1.799, 18.874], [9.356, 6.667, 19.668], [2.98, 0.113, 23.716], [8.574, 0.297, 17.518], [0.125, 1.868, 21.702], [2.654, 8.864, 21.901], [9.851, 0.127, 19.324], [9.377, 5.364, 23.289], [6.789, 3.614, 22.193], [5.374, 1.869, 21.709], [7.86, 6.408, 15.877], [2.584, 6.433, 13.454], [2.98, 7.113, 23.714], [2.575, 8.428, 18.676], [2.653, 5.364, 21.903], [5.107, 5.1, 14.576], [2.345, 7.738, 13.682], [6.515, 1.182, 12.304], [1.052, 1.379, 11.283], [1.47, 7.171, 20.008], [1.724, 0.41, 14.281], [10.349, 3.41, 16.355], [4.776, 9.726, 12.334], [0.073, 2.002, 13.668], [0.415, 5.008, 17.584], [6.697, 9.424, 15.568], [6.238, 5.083, 15.33], [1.239, 4.99, 15.116], [6.515, 2.422, 12.865], [2.792, 8.659, 12.81], [1.084, 1.592, 14.495], [1.187, 9.791, 15.804], [6.452, 10.023, 14.355], [6.426, 2.548, 14.209], [1.339, 2.298, 15.635], [3.921, 8.728, 12.004]]}, "structure_after_r2SCAN": {"cell_angstrom": [10.5, 10.5, 29.0], "elements": "O O Si Si O O O O O Si O O O Si Si Si O O Si O Si O O Si O Si O Si O O O O O O O Si Si O Si O Si Si Si O O O Si Si O Si O O O O Si O O Si O O O O O O Si O O O O O Si O Hf O O O O Hf Hf Hf O O O O O Hf O Hf O Hf O O O O Hf Hf O O Hf O O O Hf Hf Hf O O O O Hf O O Hf O O Hf Hf O O O O O O O O Hf O Hf O O O O Hf O O O Hf Hf O Hf O O Hf O B B O O O O Sn O O O B O O B O B Sn O O O B", "tags": "010111000101001111101011001110110110000000100001010000011011101101010011221212221111212121112222121211121222112221121122122111121112122122211212111111111111111111111", "positions_angstrom": [[4.548, 9.423, 6.324], [9.726, 3.846, 9.301], [1.286, 8.733, 8.933], [10.372, 3.815, 10.762], [5.352, 5.321, 13.268], [3.222, 0.591, 10.059], [8.358, 1.677, 8.494], [8.595, 7.397, 7.788], [8.01, 4.345, 7.599], [4.461, 6.356, 10.328], [7.079, 8.586, 5.834], [9.557, 2.622, 11.528], [4.397, 6.359, 8.711], [4.321, 5.8, 7.214], [6.356, 10.092, 12.82], [1.614, 0.805, 9.858], [9.024, 8.928, 9.995], [7.842, 5.77, 12.586], [9.12, 6.262, 11.718], [0.946, 1.65, 8.476], [9.346, 7.523, 9.2], [2.76, 8.645, 8.246], [5.871, 1.314, 9.709], [2.844, 3.958, 11.302], [8.089, 6.135, 5.608], [7.242, 4.876, 6.255], [9.627, 7.722, 12.237], [4.312, 1.746, 9.788], [7.421, 9.094, 12.115], [6.336, 0.711, 5.352], [4.241, 7.825, 10.974], [2.614, 3.828, 12.908], [6.229, 2.314, 7.392], [5.884, 5.705, 10.781], [3.266, 5.44, 10.88], [0.662, 1.818, 6.865], [0.393, 9.435, 6.258], [3.767, 2.085, 8.326], [6.037, 2.273, 5.794], [2.039, 2.406, 6.29], [8.977, 3.139, 8.063], [6.831, 1.205, 8.392], [10.352, 1.384, 12.197], [0.237, 0.528, 5.959], [6.647, 10.227, 7.771], [4.456, 2.57, 5.653], [3.451, 2.866, 6.909], [8.949, 9.093, 11.619], [1.895, 8.942, 5.816], [2.69, 4.858, 14.153], [9.952, 2.892, 6.78], [6.951, 3.549, 5.282], [3.434, 4.455, 7.191], [9.718, 8.455, 5.665], [8.378, 7.651, 6.2], [1.466, 3.682, 10.514], [4.036, 4.602, 15.056], [3.227, 8.516, 6.672], [9.621, -0.048, 12.164], [10.256, 5.126, 11.724], [6.98, 10.106, 16.711], [3.613, 6.975, 6.344], [6.7, 3.436, 11.97], [4.03, 2.941, 10.844], [6.135, 9.835, 6.274], [8.698, 6.396, 10.158], [0.512, 7.299, 9.11], [1.82, 7.919, 14.953], [0.296, 9.447, 7.871], [5.799, 5.492, 6.648], [6.459, 5.028, 12.13], [1.199, 9.742, 10.138], [1.77, -0.031, 22.228], [5.604, 8.723, 21.749], [9.466, 3.966, 19.667], [0.401, -0.027, 23.701], [9.988, 10.074, 16.239], [9.607, 1.719, 23.328], [1.769, 6.969, 22.227], [9.607, 8.717, 23.331], [6.984, 7.982, 15.605], [2.647, 10.059, 17.352], [6.646, 0.064, 20.091], [2.814, 6.844, 17.383], [5.65, 6.972, 23.707], [10.181, 8.475, 19.566], [8.461, -0.031, 23.756], [7.886, 5.288, 19.552], [2.881, 1.719, 21.944], [0.672, 5.143, 19.656], [4.157, 1.742, 19.03], [6.202, 2.599, 17.433], [0.402, 6.972, 23.701], [8.461, 3.47, 23.755], [4.354, 8.718, 23.332], [7.018, 6.969, 22.233], [9.798, 7.01, 15.931], [0.354, 5.225, 21.744], [2.42, 1.108, 18.658], [8.129, 1.719, 21.945], [0.758, 8.275, 17.859], [8.869, 1.945, 16.369], [1.103, 6.426, 16.422], [1.769, 3.469, 22.227], [6.439, 8.706, 19.493], [8.461, 6.968, 23.758], [5.65, -0.029, 23.706], [8.13, 5.22, 21.944], [0.578, 2.021, 18.115], [6.137, 1.955, 19.315], [8.132, 8.718, 21.945], [5.65, 3.471, 23.707], [4.353, 5.218, 23.333], [8.924, 4.356, 15.7], [7.576, 5.703, 17.713], [4.354, 1.718, 23.334], [7.244, 3.068, 15.897], [6.892, 6.914, 20.185], [0.355, 8.723, 21.744], [5.603, 5.224, 21.75], [4.708, 8.552, 18.706], [0.401, 3.47, 23.699], [3.209, 3.47, 23.755], [2.083, 10.218, 19.976], [1.499, 3.368, 20.122], [9.98, 2.008, 19.823], [6.808, 3.636, 20.122], [7.019, -0.032, 22.234], [8.333, 8.761, 18.648], [8.233, 1.691, 18.896], [9.573, 6.528, 19.699], [3.209, -0.031, 23.756], [8.694, 0.141, 17.584], [0.354, 1.724, 21.742], [2.883, 8.719, 21.941], [9.99, -0.022, 19.396], [9.606, 5.219, 23.329], [7.018, 3.47, 22.233], [5.603, 1.724, 21.749], [7.996, 6.304, 15.928], [2.796, 6.346, 13.511], [3.208, 6.969, 23.754], [2.781, 8.26, 18.69], [2.882, 5.219, 21.943], [5.268, 4.958, 14.586], [2.542, 7.641, 13.773], [6.692, 1.094, 12.312], [1.186, 1.35, 11.307], [1.674, 7.032, 20.034], [1.746, 0.233, 14.382], [10.455, 3.241, 16.455], [4.909, 9.705, 12.237], [0.191, 1.894, 13.692], [0.598, 4.84, 17.627], [6.792, 9.328, 15.584], [6.387, 4.973, 15.368], [1.402, 4.887, 15.124], [6.641, 2.354, 12.83], [3.012, 8.597, 12.95], [1.153, 1.441, 14.56], [1.308, 9.62, 15.937], [6.404, 9.97, 14.422], [6.535, 2.512, 14.169], [1.432, 2.18, 15.674], [4.053, 8.67, 12.038]]}, "run_times": ["melt and quench of 2 cells with the learned potential PET-MAD, 64 runs (165 atoms): 3,891 to 7,274 s each on 4 vCPUs (AMD EPYC).", "r²SCAN relaxation, 127 runs (165 atoms): 132 to 909 s each on 16 vCPUs (AMD EPYC, Intel Xeon).", "HSE06 single point, 4 runs (165 atoms): 714 to 772 s each on 16 vCPUs (Intel Xeon)."]}